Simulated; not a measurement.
{"formula": "La9In3N2", "space_group": "P-3m1", "property": "magnetic ground state among collinear orders", "method": {"name": "r²SCAN", "program": "dft", "known_error": "On metals with no moment on V to Ni or in an f shell in our tests, it told rightly whether a magnet has a net moment or is an antiferromagnet in 4 of 7, gave moments to 7 of 18 that have no magnetic order, and made weak magnets' moments several times too large. Its competing phases and elements may have used any of our builds. Put on one zero, their energies agreed within 0.13 meV per atom in nine of ten, but about one magnetic run in fifty ended in another state."}, "notes": ["The moments are spins alone, and a site's is that within a sphere whose radius is about 0.4 of its atom's shortest bond.", "A label such as La2 counts that element's sites, in the structure's order.", "The polarisation is averaged over about 0.1 eV."], "caution": "Some of these results are doubtful; see the notes after them.", "structure": {"cell": {"a": 7.26, "c": 8.89}, "sites": [["La", "3e", 0.5, 0, 0], ["La", "6i", 0.1718, 0.8282, 0.3278], ["In", "1a", 0, 0, 0], ["In", "2d", "1/3", "2/3", 0.6662], ["N", "2d", "1/3", "2/3", 0.1715]], "relaxed_in": "r²SCAN", "starting_structure": "a calculated one from the Alexandria database"}, "values": {"magnetic_order": "ferromagnetic", "kind_of_order_is_decided_in_this_method": false, "net_moment_μB_per_formula_unit": 1.62, "magnetisation_T": 0.046, "site_moments_μB": {"La2": 0.06, "N": 0.03}, "spin_polarisation_at_fermi_level_percent": 8, "list_of_orders": [{"order": "parallel spins", "energy_meV_per_magnetic_atom": 0}, {"order": "no moments", "energy_meV_per_magnetic_atom": 20}]}, "ground_state": {"method": "r²SCAN", "program": "dft", "energy_above_hull_meV_per_atom": 34}, "notes_on_the_results": {"notes": ["By their coarse meshes of k-points, the list's energies can be several meV off.", "The magnetic order is undecided, since a rougher run with opposed spins, which are slight within the atomic spheres, ended near or below parallel spins and wasn't followed up. The values are for the lowest of the other states. DFT often gives a metal weak moments that the real one lacks, so this one's may not be real.", "No state is clearly lower than this one, of those found from seven collinear starts. The list's distances and energies, per magnetic atom, are from rougher runs with fewer k-points, on the structure relaxed from parallel spins. With the two compared states relaxed and with the full k-points, the best other state lies 19.1 meV per magnetic atom higher. Most of the moment lies outside the spheres of the atoms that count as magnetic, so these energies aren't couplings between those atoms' spins. One rougher run, whose opposed spins are slight within the atomic spheres, ended 1.2 meV per magnetic atom below parallel spins, and isn't counted among the other states. So parallel spins may lead by less or not at all. The atoms that count as magnetic here are 2/3 of the La."]}}